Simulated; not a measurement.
{"formula": "Sr2ZnSnSe5", "space_group": "Cmc2_1", "property": "spin–orbit splittings at the band edges", "method": {"name": "r²SCAN with spin–orbit coupling", "program": "dft", "known_error": "In our tests on 11 semiconductors with no atom heavier than tellurium, r²SCAN's split-off energies were typically 5% under the measured ones (in Carrier and Wei, arXiv:cond-mat/0403409), while its gaps are usually too narrow, and its spin splittings have had only one test against measurement (Sakano et al., arXiv:1205.3005)."}, "notes": ["The bands, and so the gap, were made self-consistent with spin–orbit coupling, with no atom moved."], "caution": "Some of these results are doubtful; see the notes after them.", "structure": {"cell": {"a": 4.078, "b": 18.066, "c": 12.714}, "sites": [["Sr", "4a", 0, 0.1036, 0], ["Sr", "4a", 0, 0.125, 0.3714], ["Zn", "4a", 0, 0.4392, 0.2437], ["Sn", "4a", 0, 0.2156, 0.6572], ["Se", "4a", 0, 0.0648, 0.6367], ["Se", "4a", 0, 0.2767, 1.0108], ["Se", "4a", 0, 0.3005, 0.3049], ["Se", "4a", 0, 0.3604, 0.6804], ["Se", "4a", 0, 0.4977, 0.9066]], "relaxed_in": "r²SCAN+rVV10", "starting_structure": "a calculated one from the Alexandria database"}, "values": {"r²SCAN_gap_without_the_coupling_eV": 0.28, "r²SCAN_gap_with_the_coupling_eV": 0.23, "valence_top_at": "Γ", "conduction_bottom_at": "Γ", "valence_spin_splitting_meV": 0, "valence_spin_splitting_coefficient_α_eV_Å": 0.06, "conduction_spin_splitting_meV": 0, "conduction_spin_splitting_coefficient_α_eV_Å": 0.07}, "ground_state": {"method": "r²SCAN+rVV10", "program": "dft", "energy_above_hull_meV_per_atom": 37, "magnetic_order": "none"}, "notes_on_the_results": {"notes": ["r²SCAN's gap with the coupling, 0.23 eV, is well under HSE06's with spin–orbit coupling, 0.58, which can make the spin splittings many times too large.", "Without the coupling, the valence edge at Γ has three levels within 519 meV. With it, the second pair of levels there lies 239 meV lower than the first, and the third 612 meV lower. The closest fit to one threefold level has a split-off energy of 276 meV. That doesn't count as a value, since levels so far apart may be unrelated, and fit by chance.", "Without the coupling, the conduction edge isn't a threefold level that lies clear of the other bands, so it gets no split-off energy.", "Spins at the valence edge: the band's two branches lie within 1 meV of each other. Near Γ they part by 2αk, with a linear coefficient α of 0.06 eV Å across [0 0 1] and next to nothing along it. The spins circle round the point at right angles to k, in Rashba's pattern. Their component along any one axis makes up at most 61% of their squared length, with each direction of k weighted by its splitting squared. But the spin–orbit field that splits the branches keeps less to one axis than the spins do, since they follow it more fully along some axes than along others. The field's share, which is the largest α² over the sum of α² along α's three principal axes, is 55%, and counts as the overall share. Rashba's pattern makes up 99% of the spins' squared length, with the same weights.", "Spins at the conduction edge: the band's two branches lie within 1 meV of each other. Near Γ they part by 2αk, with a linear coefficient α of 0.07 eV Å along [0 1 0], under 0.05 along [1 0 0], and next to nothing at right angles to both. The spins circle round the point at right angles to k, in Rashba's pattern. Their component along any one axis makes up at most 71% of their squared length, with each direction of k weighted by its splitting squared. Rashba's pattern makes up 95% of the spins' squared length, with the same weights.", "The remaining notes are on the crystal's structure and ground state.", "In r²SCAN+rVV10, a gap as narrow as this crystal's is often half the real one, or less."]}, "run_times": {"this_property": ["r²SCAN single point, 2 runs (18 atoms): 19 s (20 k-points) and 40 s (80 k-points) on 4 vCPUs (AMD EPYC).", "r²SCAN single point with band energies (18 atoms, 80 k-points, bands at 69 k-points): 32 s on 16 vCPUs (AMD EPYC).", "r²SCAN single point with band energies (18 atoms, 80 k-points, bands at 4 k-points): 64 s on 4 vCPUs (AMD EPYC).", "r²SCAN+SOC single point with band energies (18 atoms, 40 k-points, with a search for the band edges over many further k-points): 2.4 min on 16 vCPUs (AMD EPYC).", "Together these used 55 vCPU-minutes."]}}